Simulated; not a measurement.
{"formula": "C12H17PS", "space_group": "P1", "property": "Bader charges", "method": {"name": "r²SCAN+rVV10, with Bader's analysis of the density", "program": "our DFT code", "known_error": "In our tests on over 100 crystals, our DFT code's and VASP's mean charges of an element differed by 0.01 e in the median, and by about 0.3 e at most, in perchlorates, where our DFT code's match a calculation with all the electrons."}, "notes": ["Sites are numbered by element in the order of the structure's list, and are given only where an element's atoms differ by 0.05 e or more.", "A Bader charge is not an oxidation state: in a salt it's usually smaller, and in an alloy it also counts how the atoms share the space.", "Our own script averages the atoms' charges, and gives any maximum of the density on a bond between two like atoms of a non-metal or metalloid to those atoms.", "The remaining notes are on the crystal's structure and ground state.", "In a crystal of molecules, the gap in r²SCAN+rVV10 was typically 35 to 45% narrower than by G₀W₀ in our tests."], "structure": {"cell": {"a": 7.013, "b": 8.947, "c": 9.89, "alpha": 75.68, "beta": 84.7, "gamma": 83.24}, "sites": [["C", "1a", 0, 0, 0], ["C", "1a", 0.0164, 0.5415, 0.6759], ["C", "1a", 0.0241, 0.9619, 0.7655], ["C", "1a", 0.1187, 0.1974, 0.221], ["C", "1a", 0.1412, 0.4745, 0.5668], ["C", "1a", 0.1313, 0.1002, 0.3723], ["C", "1a", 0.1493, 0.3667, 0.2037], ["C", "1a", 0.1599, 0.9292, 0.3691], ["C", "1a", 0.1863, 0.046, 0.9801], ["C", "1a", 0.2098, 0.0071, 0.7457], ["C", "1a", 0.2901, 0.0497, 0.8522], ["C", "1a", 0.3259, 0.9102, 0.2607], ["C", "1a", 0.3424, 0.7604, 0.2125], ["C", "1a", 0.5042, 0.6452, 0.8673], ["C", "1a", 0.625, 0.2219, 0.418], ["C", "1a", 0.6446, 0.3734, 0.3432], ["C", "1a", 0.6431, 0.1807, 0.5616], ["C", "1a", 0.6653, 0.5336, 0.8251], ["C", "1a", 0.6824, 0.4835, 0.412], ["C", "1a", 0.6817, 0.2902, 0.6307], ["C", "1a", 0.7004, 0.4429, 0.5562], ["C", "1a", 0.8455, 0.5072, 0.9089], ["C", "1a", 0.9194, 0.9592, 0.8926], ["C", "1a", 1.0113, 0.4378, 0.8245], ["H", "1a", 0.003, 0.1276, 0.4366], ["H", "1a", 0.0277, 0.8935, 0.341], ["H", "1a", 0.0627, 0.6537, 0.6786], ["H", "1a", 0.0359, 0.4204, 0.2649], ["H", "1a", 0.1017, 0.3603, 0.5658], ["H", "1a", 0.1504, 0.4283, 0.8695], ["H", "1a", 0.1271, 0.5496, 0.4621], ["H", "1a", 0.1472, 0.4322, 0.095], ["H", "1a", 0.1935, 0.8538, 0.4711], ["H", "1a", 0.2124, 0.748, 0.1649], ["H", "1a", 0.255, 0.1309, 0.4161], ["H", "1a", 0.2927, 0.4617, 0.5896], ["H", "1a", 0.2931, 0.0084, 0.6476], ["H", "1a", 0.2877, 0.3764, 0.2414], ["H", "1a", 0.365, 0.6619, 0.3018], ["H", "1a", 0.3831, 0.6631, 0.8011], ["H", "1a", 0.4337, 0.0872, 0.8374], ["H", "1a", 0.4641, 0.7548, 0.1359], ["H", "1a", 0.4609, 0.9182, 0.305], ["H", "1a", 0.4518, 0.5984, 0.9753], ["H", "1a", 0.5526, 0.7589, 0.8589], ["H", "1a", 0.6089, 0.4215, 0.8391], ["H", "1a", 0.5984, 0.1363, 0.3628], ["H", "1a", 0.6299, 0.4047, 0.2312], ["H", "1a", 0.6305, 0.062, 0.6192], ["H", "1a", 0.6968, 0.6024, 0.3552], ["H", "1a", 0.6966, 0.2547, 0.7425], ["H", "1a", 0.7731, 0.9273, 0.9086], ["H", "1a", 0.8178, 0.4317, 1.0125], ["H", "1a", 0.8804, 0.6182, 0.9237], ["H", "1a", 0.9147, 0.9975, 0.0976], ["H", "1a", 0.9598, 0.9298, 0.6823], ["H", "1a", 0.986, 0.3201, 0.8214], ["H", "1a", 0.978, 0.1886, 0.1847], ["P", "1a", 0.2994, 0.0906, 0.1213], ["P", "1a", 0.7591, 0.588, 0.6409], ["S", "1a", 0.5408, 0.1856, 0.0584], ["S", "1a", 0.6859, 0.8, 0.535]], "relaxed_in": "r²SCAN+rVV10", "starting_structure": "a measured one from the Crystallography Open Database"}, "values": {"mean_charges_e": {"C": -0.16, "H": 0.03, "P": 2.42, "S": -1.07}, "charges_of_unlike_sites_e": {"C1": -0.04, "C2": -0.52, "C3": -0.05, "C4": -0.51, "C5": -0.01, "C6": 0.01, "C7": -0.01, "C8": 0.01, "C9": -0.67, "C10": -0.03, "C11": -0.03, "C12": -0.53, "C13": -0.01, "C14": 0.0, "C15": -0.05, "C16": -0.04, "C17": -0.04, "C18": -0.54, "C19": -0.04, "C20": -0.05, "C21": -0.67, "C22": 0.01, "C23": -0.04, "C24": 0.01, "H1": 0.03, "H2": 0.02, "H3": 0.03, "H4": 0.02, "H5": 0.02, "H6": 0.02, "H7": 0.01, "H8": 0.01, "H9": 0.02, "H10": 0.01, "H11": 0.0, "H12": 0.03, "H13": 0.06, "H14": 0.03, "H15": 0.03, "H16": 0.02, "H17": 0.07, "H18": 0.01, "H19": 0.05, "H20": 0.02, "H21": 0.01, "H22": 0.06, "H23": 0.07, "H24": 0.06, "H25": 0.07, "H26": 0.07, "H27": 0.06, "H28": 0.05, "H29": 0.02, "H30": 0.0, "H31": 0.06, "H32": 0.07, "H33": 0.02, "H34": 0.03}, "mean_basin_volumes_Å3": {"C": 10.4, "H": 6.9, "P": 7.8, "S": 35.9}}, "ground_state": {"method": "r²SCAN+rVV10", "program": "our DFT code", "energy_above_hull_meV_per_atom": 76, "magnetic_order": "none"}, "notes_on_the_results": {"notes": ["The basins leave out 4% of the cell, where the density is under 0.001 electrons per bohr³.", "The remaining notes are on the crystal's structure and ground state.", "Its volume ends 6% smaller than in the measured structure from which it began. The calculation leaves out thermal and zero-point expansion."]}, "run_times": {"this_property": ["Our DFT code, r²SCAN+rVV10 single point with Bader charges (62 atoms, 80 k-points): 49 s on 16 vCPUs (AMD EPYC)."]}}